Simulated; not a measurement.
{"formula": "SrNbO3", "space_group": "Pm-3m", "property": "dilute substitutional solute", "of": {"solute": "Cu"}, "method": {"name": "r²SCAN supercell, relaxed in a fixed cell and corrected for its strain", "program": "dft", "known_error": "In pure non-magnetic metals, plain r²SCAN missed 22 measured heats of solution by 0.13 eV on average and up to 0.5, 32 changes of volume by 0.6 Å³ and up to 3.8, with transition metals' the worst, and 18 bindings with a vacancy by 0.07 eV and up to 0.2, and all three heats at saturation were 0.3 to 0.7 eV too high; no compound was checked."}, "notes": ["One atom of Cu took the place of one of Nb or Sr or O in a supercell of 60 atoms that repeats every 9.9 Å, and the atoms were relaxed in the fixed cell. Each of three unlike sites was calculated.", "The remaining notes are on the crystal's structure and ground state.", "A measured crystal that otherwise matches it is reported with a distortion to a lower symmetry, which the calculated one lacks."], "structure": {"cell": {"a": 4.038}, "sites": [["Sr", "1a", 0, 0, 0], ["Nb", "1b", 0.5, 0.5, 0.5], ["O", "3c", 0, 0.5, 0.5]], "relaxed_in": "r²SCAN", "starting_structure": "a calculated one from the Materials Project"}, "values": {"replaces": "Nb", "heat_of_solution_from_its_element_eV": 2.53, "chemical_potential_of_the_replaced_atom_for_that_heat_from_its_element_eV": -0.12, "heat_of_solution_at_saturation_eV": 2.53, "change_of_volume_Å3_per_solute_atom": -0.9, "strongest_binding_with_a_neighbouring_vacancy_eV": null}, "ground_state": {"method": "r²SCAN", "program": "dft", "energy_above_hull_meV_per_atom": 4, "magnetic_order": "none"}, "notes_on_the_results": {"notes": ["With a vacancy of Nb at 4.04 Å, a check fails. It seems to shift the Fermi level of so small a supercell, which can make its energy far too high. So any figure below for the binding energy is only as calculated, and doesn't count as a value.", "Its heat of solution on Nb is 2.53 eV, counted from fcc Cu (space group Fm-3m). That is for the growth of the host that favours the solute most, with a chemical potential, counted from the element at 0 K, of −0.12 eV for Nb, in equilibrium with solid Sr₄Nb₂O₉ from the Materials Project, solid Sr₇Nb₆O₂₁ from the Materials Project and solid SrNb₂O₄ from the Materials Project. The heat would be 3.69 eV on Sr and 4.70 eV on O, in the growth that favours each. None of the compounds of Cu that were calculated would form first in that growth, so the heat at saturation is the same. The higher the heat at saturation, the less dissolves.", "With the Cu on Nb, relaxing moves the nearest atoms: 6 O by 0.14 Å outwards on average. The Cu stays on the site, and as nearest neighbours has 6 O at 2.15 to 2.18 Å. By the cell's stress and the host's bulk modulus, each atom of Cu would shrink the crystal by 0.9 Å³, or 7% of a mean atom's volume. The solute is set against the supercell relaxed without it, which lies 0.15 eV under the undistorted crystal. The Cu has next to no moment.", "On Sr the Cu would change the volume by −1.9 Å³, ends 1.09 Å off the site, and has 2 O at 1.98 Å. On O it would change the volume by +11.7 Å³, and has 2 Nb at 2.18 Å.", "Its binding energy with a vacancy of Nb at 4.04 Å is −0.82 eV, so they repel. There the Cu, which is on Nb, moves 0.13 Å away from the empty site. That is counted from the solute and the vacancy in cells of their own, with every cell corrected for its strain. A lone vacancy takes 1.15 eV on Nb and 1.80 eV on O, in the growth for which the heat of solution is given. Each cell is also set against the host as that relaxes once the cell's defects are undone. Against the undistorted host, the binding of −0.82 eV would be −0.97 eV. In the cell that gives the binding of −0.82 eV, one Sr lies 6.7 Å away, about as far as the supercell reaches, yet its bond to one O, which is 4.5 Å from the defect, goes from 2.86 to 2.67 Å. So the distortion may be that of the defect and its copies together, and a lone one's may differ.", "With a vacancy of O at 2.02 Å, the Cu moves over half way into the empty site, and the cell lies 1.38 eV under the two apart. That can part into other defects than those two, so it isn't counted as a binding, though it may be bound.", "No site between the atoms was calculated. Each cell was relaxed again after the Cu, or a lone vacancy's neighbour, had been pushed 0.3 Å off its place, so that no symmetry could hold it. That lowered the cell's energy by 0.59 eV for the lone Cu on Sr, 0.16 eV for the lone Cu on O, 0.03 eV for the lone vacancy of Nb and 0.12 eV for the lone vacancy of O, and the results above are for those forms. A lower form may still have been missed. Zero-point motion and the entropy of vibrations are left out."]}, "run_times": {"this_property": ["Choice of a supercell: 2 s on 16 vCPUs (AMD EPYC).", "r²SCAN single point (5 atoms, 2,304 k-points): 15 s on 4 vCPUs (AMD EPYC).", "r²SCAN single point, 5 runs: from 32 s (59 atoms, 3×3×3 k-mesh, spin-polarised) to 3.7 min (59 atoms, 192 k-points, spin-polarised) on 16 vCPUs (AMD EPYC), summing to 8.1 min.", "r²SCAN single point, 2 runs (5 atoms, 2,304 k-points): 23 to 24 s each on 4 vCPUs (AMD EPYC).", "r²SCAN single point, 27 runs: from 43 s (60 atoms, 3×3×3 k-mesh, spin-polarised) to 9.5 min (59 atoms, 192 k-points, spin-polarised) on 16 vCPUs (AMD EPYC), summing to 77 min.", "r²SCAN relaxation in a fixed cell, 22 runs (3×3×3 k-mesh): from 26 s (60 atoms, 4 steps) to 3.6 min (59 atoms, spin-polarised, 8 steps) on 16 vCPUs (AMD EPYC), summing to 31 min.", "r²SCAN relaxation in a fixed cell, 5 runs (3×3×3 k-mesh): from 23 s (60 atoms, 5 steps) to 72 s (59 atoms, spin-polarised, 6 steps) on 16 vCPUs (AMD EPYC), summing to 3.4 min.", "Together these used 32 vCPU-hours.", "Its runs, timed or not, include those on the perfect crystal, but not any shared ones behind its elements' energies and its competing phases."]}}